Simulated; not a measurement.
{"film": "amorphous SiBCN with 8% H", "gas": "CO", "method": "Plane-wave PAW DFT in VASP 6.6.1, at Γ, in fixed periodic cells with one neutral molecule or atom of the gas. The learned potential PET-MAD-S 1.6, with D3, proposed the sites and paths, and chose the optimiser's steps. Any structure here was then relaxed on r²SCAN+rVV10's own forces, with a cutoff of 400 eV and VASP's standard PAW datasets for most non-metals. Those settings also gave the vibrations, and leave multiple bonds such as N₂'s about 1% too long. Energies are single points at those structures, with more accurate datasets and a cutoff of 600 eV, in r²SCAN+rVV10, rev-vdW-DF2, PBE0-D3(BJ) and r²SCAN. The last lacks long-range dispersion, and any of them may prefer another site or path than the first's. Spin is assumed to be absent. Energies have no zero-point or thermal term, unless they say so.", "cells": "The film is modelled by 5 periodic cells, with no surface, which were chosen from 12 for a low energy and a wide gap. Each was built from chosen groups, with no dangling bond, by Wooten, Winer and Weaire's bond switching on our own rough springs, at a chosen 2.3 g/cm³, so its chemistry is assumed, and a deposited film has more defects. The learned potential PET-MAD-S 1.6 then relaxed each, with or without a brief anneal, and kept whichever of 20 or more local disturbances lowered it, and r²SCAN+rVV10 relaxed it to zero stress. Relaxing them broke a few bonds in four of the five, so their gaps may be those of defects. This case tried 5 of them, with their atoms relaxed again in VASP.", "check_against_measurements": "This case has no verdict of its own. r²SCAN+rVV10's medians, with zero-point energy, were compared with measurements by marks that were set beforehand. Plain, melt-quenched amorphous SiO₂ passes, against silica glass. For He, Ne, H₂, O₂, Ar and N₂ the barriers to diffusion are off by 0.11 eV (14%) on average, and the permeabilities, at 200 to 1,000 °C, by a factor of 5. With Kr too, the permeabilities' activation energies are off by 0.16 eV (19%). Ar's barriers are too high, and O₂'s and N₂'s too low. SiO₂ of ordinary density that was built by bond switching is too open: its permeabilities are about 30 times too high, and their activation energies just miss their mark of 25%. A looser set of four barriers to diffusion, whose real films may differ from these cells, is off by 44%, and misses its mark of 35%. He's in amorphous ZrSiO₄ is within 1%, and water's is too low by under 10% in SiO₂ and by about a quarter in porous SiCOH, but H₂'s in hydrogenated carbon is six times too high. Against membranes that probably have pores or defects, with no mark, the activation energies of He and H₂ in SiC:H are six to eight times too high, and in the most methylated SiCOH, He's is about 20% too high and CO₂'s a third of the measured one. So a deposited film may pass a gas far more easily than these cells do.", "known_errors": "These are of the barrier to permeation in r²SCAN+rVV10, with percentages of the values' mean size. A case's cells scatter by 0.42 eV (37%) on average, as a standard deviation, so a median of five is itself rough. In cells of 22 films, nearly all of light elements, eight k-points or single points in a second code (our DFT code) each moved it by under 0.01 eV (under 1%) on average. Relaxing at the final settings moved it by 0.02 eV (1%), mostly through one cell that fell by a fifth. In the learned potential, eight copies of the cell with one molecule lowered it by 0.04 eV (3%) on average, and by up to 0.12 eV, in the 20 that converged. A harder search from another seed gave the same value, to 0.03 eV, in 24 of 28 cells, a lower one in two, a higher one in one, and no path in one. ", "film_alone": {"atoms_in_a_cell": {"Si": 28, "B": 24, "N": 54, "C": 8, "H": 10}, "density_g_per_cm3": 2.39, "median_gap_at_Γ_eV": {"r²SCAN+rVV10": 2.67, "rev-vdW-DF2": 2.27, "PBE0-D3(BJ)": 4.09, "r²SCAN": 2.69}}, "definitions": "A cell's path is the lowest that was found on which the gas can go on without end, in any one direction, through the periodic film. A window is a narrow place between two voids, and a top is a maximum of the energy along a path. The barrier to permeation is the highest top's energy minus the free gas's, and is negative where the whole path lies below that. The barrier to diffusion is that top's energy minus the cell's lowest site's, for a gas that has come to equilibrium among the sites. The gas has to stay whole, with no new covalent bond, though it may bind to a metal's ion, and H₂O, NH₃, HF and H₂ to any cation. Nothing here includes pinholes, cracks, grain boundaries, pores wider than a cell or transport after a reaction, any of which can carry far more in a real film. The potential searched the windows, dropping any hop in which the gas reacts, and it alone shows that a path joins up. DFT converged those of its tops that could be the highest, and their rivals, and then relaxed to both sides of the highest. A ring is a loop of the film's bonds at that top. The gas is followed in straight lines from the top to the minima on both sides, and may cross the smallest ring well before or after the top, which counts only if that ring is still whole. A larger ring is also named if one was found around the gas at the top. A top's lowest vibration is taken for the one along the path, and is left out. The gas's vibrations are harmonic, with the film held. One whose force constant is negative or under 0.05 eV/Å² is listed as soft, and is raised to that wherever it's used. The film's strain energy is that of its atoms as they stand, with the gas taken away, minus the relaxed film's. Two of the film's atoms count as bonded up to 0.33 Å beyond their covalent radii's sum, but not a metal to a metal, Si or Ge, nor two cations that only share an edge. A bond is listed as broken or made only if their distance also changes by more than 0.5 Å.", "cells_with_a_value": 4, "doubts": ["Some of these results are doubtful; see the notes after them."], "median_barrier_to_permeation_eV": {"r²SCAN+rVV10": 0.94, "rev-vdW-DF2": 1.06, "PBE0-D3(BJ)": 0.88, "r²SCAN": 1.23}, "methods_with_dispersion_agree_on_that": {"on_the_sign": true, "spread_eV": 0.18, "as_a_percent_of_r²SCAN+rVV10's": 19}, "median_barrier_to_diffusion_eV": {"r²SCAN+rVV10": 1.49, "rev-vdW-DF2": 1.57, "PBE0-D3(BJ)": 1.39, "r²SCAN": 1.5}, "r²SCAN+rVV10's_medians_with_the_gas's_zero-point_energy_eV": {"permeation": 0.99, "diffusion": 1.5}, "rough_permeability": {"about": "By transition-state theory at each cell's highest top alone: (kT/h) × (q_top/q_gas) × exp(−E/kT) × L²/(3V) ÷ RT. E is the barrier to permeation with no zero-point energy, L the path's repeat and V the cell's volume. q_top is the partition function of the gas's vibrations there, less the lowest, and q_gas the free ideal gas's in a unit volume, both from the bottoms of their wells. Every method takes r²SCAN+rVV10's vibrations. For a dilute gas, the flux through a film is this times the difference in pressure, divided by the thickness. It leaves out other paths and tops, tunnelling, the film's own motion and any change in the film on heating. It's therefore uncertain by a power of ten at best, and by many where the barrier is high, the film is cold or the cells differ. At 25 °C the median cell's lowest site would be half full at about 1e4 Pa, above which the gas isn't dilute and this may not hold.", "median_log10_of_mol_per_m_s_Pa": {"25 °C": {"r²SCAN+rVV10": -32.4, "rev-vdW-DF2": -34.4, "PBE0-D3(BJ)": -31.4, "r²SCAN": -37.3}, "200 °C": {"r²SCAN+rVV10": -26.2, "rev-vdW-DF2": -27.4, "PBE0-D3(BJ)": -25.6, "r²SCAN": -29.3}, "400 °C": {"r²SCAN+rVV10": -23.0, "rev-vdW-DF2": -23.9, "PBE0-D3(BJ)": -22.6, "r²SCAN": -25.2}}, "r²SCAN+rVV10's_in_each_cell": {"25 °C": [-33.1, -25.3, -45.3, -31.6], "200 °C": [-26.6, -21.6, -34.4, -25.7], "400 °C": [-23.3, -19.7, -28.9, -22.7]}}, "by_cell": {"cell 1": {"search": "The potential tried 71 windows and relaxed 11 hops among 32 sites, in 13,850 force calls. The path repeats after 11.1 Å. DFT was run at 1 of its 3 tops, and at 1 of rival paths.", "highest_top": {"energy_above_the_free_gas_eV": {"r²SCAN+rVV10": 0.98, "rev-vdW-DF2": 1.14, "PBE0-D3(BJ)": 0.92, "r²SCAN": 1.28}, "r²SCAN+rVV10": {"it_is": "a converged saddle", "zero-point_energy_above_the_free_gas's_eV": 0.05, "gas's_wavenumbers_per_cm": [170, 200, 230, 330, 2140], "gas's_bonds_Å": [1.139], "nearest_contacts_Å": "O···H 2.20, O···N 2.55, C···N 2.66, C···N 2.73, O···Si 2.77, C···B 2.77", "gas's_Bader_charge": -0.06, "from_its_centre_to_the_untouched_film's_nearest_atom_Å": 2.0, "film's_largest_move_Å": "H 0.28", "film's_strain_energy_eV": 0.27, "film's_bonds_changed": "none", "gas's_atoms_from_its_centre_Å": "O 0.13 -0.36 0.30; C -0.18 0.48 -0.40", "film's_atoms_within_4_Å_of_that_centre": "H 1.70 -0.43 -1.24; N 1.54 1.48 1.37; N -1.51 -1.57 -1.43; N -2.59 -0.16 0.69; N 2.64 -0.18 -0.94; Si -2.26 -1.73 0.09; Si 2.69 1.22 0.13; B -1.92 -0.52 -2.31; N -1.27 -2.76 0.98; H -1.43 2.37 1.63; B -3.24 0.65 -0.30; N -0.82 3.02 1.15; B -2.76 -0.05 2.13; Si 0.74 2.93 1.78; Si 1.52 0.96 3.06; C -3.09 0.37 -1.85; N -2.01 -0.94 2.94; H 2.09 -2.27 -2.08; N 0.67 -0.41 3.65; H 1.01 -1.33 3.37; C 2.69 2.83 -0.79; H -0.62 3.72 -1.31"}}, "barrier_to_diffusion_eV": {"r²SCAN+rVV10": 1.66, "rev-vdW-DF2": 1.76, "PBE0-D3(BJ)": 1.5, "r²SCAN": 1.65}, "the_step_across_that_top_in_r²SCAN+rVV10": {"gas's_move_Å": 6.1, "film's_largest_move_Å": 0.1, "smallest_ring_found_that_the_gas_passes_through": "Si₈B₃N₁₁", "top_above_the_minima_on_its_two_sides,_at_the_relaxations'_settings_eV": [1.38, 1.42]}}, "cell 2": {"search": "The potential tried 71 windows and relaxed 12 hops among 23 sites, in 15,733 force calls. The path repeats after 11.1 Å. DFT was run at 1 of its 4 tops, and at 1 of rival paths.", "highest_top": {"energy_above_the_free_gas_eV": {"r²SCAN+rVV10": 0.54, "rev-vdW-DF2": 0.68, "PBE0-D3(BJ)": 0.53, "r²SCAN": 0.82}, "r²SCAN+rVV10": {"it_is": "a converged saddle", "zero-point_energy_above_the_free_gas's_eV": 0.05, "gas's_wavenumbers_per_cm": [110, 190, 250, 270, 2090], "gas's_bonds_Å": [1.144], "nearest_contacts_Å": "C···H 1.93, C···H 2.36, O···H 2.69, O···N 2.71, O···Si 2.77, C···N 2.77", "gas's_Bader_charge": -0.09, "from_its_centre_to_the_untouched_film's_nearest_atom_Å": 1.65, "film's_largest_move_Å": "H 0.38", "film's_strain_energy_eV": 0.17, "film's_bonds_changed": "none", "gas's_atoms_from_its_centre_Å": "O -0.45 -0.17 -0.08; C 0.60 0.23 0.10", "film's_atoms_within_4_Å_of_that_centre": "H -0.32 0.46 1.79; H 2.13 -1.55 0.27; Si -0.21 0.18 -2.82; N -0.81 0.77 2.61; N -0.10 -1.54 -2.39; H -0.89 -2.74 0.58; N 2.10 -1.98 -0.65; Si 0.63 -2.71 -1.24; N -1.93 0.71 -2.34; B 2.72 0.64 -1.65; N 0.86 3.10 -0.47; C 1.65 0.74 -2.80; N -0.23 -3.34 0.10; B 2.24 2.71 -0.07; N 0.25 3.01 1.85; N 3.05 1.71 -0.75; B -0.45 2.15 2.86; B -0.03 3.58 0.52; N -2.22 -1.96 2.26; Si -1.88 -0.52 3.18; B 3.09 -1.68 -1.65; H 0.87 3.61 -1.37"}}, "barrier_to_diffusion_eV": {"r²SCAN+rVV10": 0.99, "rev-vdW-DF2": 1.08, "PBE0-D3(BJ)": 0.99, "r²SCAN": 0.98}, "the_step_across_that_top_in_r²SCAN+rVV10": {"gas's_move_Å": 6.6, "film's_largest_move_Å": 0.2, "smallest_ring_found_that_the_gas_passes_through": "Si₇B₂N₉", "top_above_the_minima_on_its_two_sides,_at_the_relaxations'_settings_eV": [0.93, 0.89]}}, "cell 3": {"search": "The potential tried 71 windows and relaxed 25 hops among 19 sites, in 18,764 force calls. The path repeats after 11.2 Å. DFT was run at 2 of its 4 tops, and at 0 of rival paths.", "highest_top": {"energy_above_the_free_gas_eV": {"r²SCAN+rVV10": 1.69, "rev-vdW-DF2": 1.83, "PBE0-D3(BJ)": 1.64, "r²SCAN": 1.98}, "r²SCAN+rVV10": {"it_is": "a converged saddle", "zero-point_energy_above_the_free_gas's_eV": 0.07, "gas's_wavenumbers_per_cm": [200, 240, 310, 400, 2090], "gas's_bonds_Å": [1.143], "nearest_contacts_Å": "O···H 1.86, C···H 2.13, O···B 2.32, O···N 2.44, C···N 2.48, C···N 2.59", "gas's_Bader_charge": -0.1, "from_its_centre_to_the_untouched_film's_nearest_atom_Å": 1.56, "film's_largest_move_Å": "H 0.59", "film's_strain_energy_eV": 0.55, "film's_bonds_changed": "none", "gas's_atoms_from_its_centre_Å": "O 0.06 -0.06 0.48; C -0.08 0.09 -0.64", "film's_atoms_within_4_Å_of_that_centre": "H -1.42 0.33 1.54; H 0.48 2.09 -1.10; N 2.35 -0.39 -0.57; B 1.96 -1.40 0.50; N -1.93 1.14 1.21; N -1.46 -2.11 -0.72; N 1.29 2.36 -0.55; C 0.92 -2.63 0.33; B -0.12 -2.65 -0.92; B -2.16 -1.28 -1.68; N -2.76 -0.07 -1.27; B -3.02 0.59 0.32; Si 2.69 1.41 -0.76; N 2.70 -1.29 1.70; Si -1.32 2.44 2.12; N -1.28 -2.72 1.96; N 0.07 1.84 3.08; B 0.09 -3.21 1.74; H -0.12 0.98 3.59; Si -1.96 -3.22 0.44; Si 1.02 3.64 0.55; B 3.45 -0.02 1.75; N -3.67 -0.56 1.14; N -0.61 3.70 1.20; Si 3.40 -0.64 -1.91"}}, "barrier_to_diffusion_eV": {"r²SCAN+rVV10": 2.11, "rev-vdW-DF2": 2.26, "PBE0-D3(BJ)": 2.06, "r²SCAN": 2.14}, "the_step_across_that_top_in_r²SCAN+rVV10": {"gas's_move_Å": 4.8, "film's_largest_move_Å": 0.8, "smallest_ring_found_that_the_gas_passes_through": "Si₃B₄CN₆", "top_above_the_minima_on_its_two_sides,_at_the_relaxations'_settings_eV": [2.09, 0.2]}}, "cell 5": {"search": "The potential tried 72 windows and relaxed 21 hops among 25 sites, in 19,405 force calls. The path repeats after 11.0 Å. DFT was run at 1 of its 3 tops, and at 0 of rival paths.", "highest_top": {"energy_above_the_free_gas_eV": {"r²SCAN+rVV10": 0.89, "rev-vdW-DF2": 0.98, "PBE0-D3(BJ)": 0.84, "r²SCAN": 1.18}, "r²SCAN+rVV10": {"it_is": "a converged saddle", "zero-point_energy_above_the_free_gas's_eV": 0.05, "gas's_wavenumbers_per_cm": [130, 250, 310, 350, 2010], "gas's_bonds_Å": [1.152], "nearest_contacts_Å": "O···H 1.88, C···H 2.51, O···B 2.60, O···N 2.60, O···N 2.62, C···B 2.65", "gas's_Bader_charge": -0.17, "from_its_centre_to_the_untouched_film's_nearest_atom_Å": 1.84, "film's_largest_move_Å": "H 0.46", "film's_strain_energy_eV": 0.31, "film's_bonds_changed": "none", "gas's_atoms_from_its_centre_Å": "O -0.49 -0.01 -0.06; C 0.65 0.02 0.08", "film's_atoms_within_4_Å_of_that_centre": "H -1.65 1.08 0.94; N 0.36 -1.28 -2.18; B 0.12 1.94 1.82; N -1.36 1.74 1.65; B -0.90 -1.90 -1.79; N -0.19 -1.76 2.23; H 2.07 1.39 -1.48; N 0.80 0.96 2.64; N 1.31 1.58 -2.13; C 1.49 -2.62 0.11; Si 0.63 0.24 -2.96; Si -0.27 -0.34 3.18; Si 1.76 -2.18 -1.65; N -0.88 -3.21 -0.98; N -2.16 -1.36 -2.35; Si 1.50 -2.43 2.00; B 0.35 -3.61 -0.21; N -0.92 0.86 -3.48; C 0.69 3.38 1.64; B -1.82 1.52 3.00"}}, "barrier_to_diffusion_eV": {"r²SCAN+rVV10": 1.32, "rev-vdW-DF2": 1.38, "PBE0-D3(BJ)": 1.28, "r²SCAN": 1.35}, "the_step_across_that_top_in_r²SCAN+rVV10": {"gas's_move_Å": 9.9, "film's_largest_move_Å": 1.5, "smallest_ring_found_that_the_gas_passes_through": "Si₅B₂C₂N₅", "larger_ring_found_around_the_gas_at_the_top": "Si₄B₄C₂N₆", "top_above_the_minima_on_its_two_sides,_at_the_relaxations'_settings_eV": [1.27, 1.28]}}}, "notes_on_the_results": {"doubts": ["The gas broke up or bonded to the film in 171 of the learned potential's 718 relaxations to a site. Those runs are left out. Many starts force it into tight places, so that share isn't a likelihood. Such a reaction could hold it more tightly, or carry it through in another form. A path also has to go round any hop in which it reacts, which can make the barrier far higher.", "There is no value in cell 4. The learned potential found no endless path on which the gas that it was shown stays whole, so DFT had none to try.", "A cell with no path may be one of the higher ones, which would leave the medians too low.", "At cell 1's lowest site, the film has settled 0.04 eV below its first form, even with the gas taken out, so that energy counts from the settled film."]}, "run_times": ["r²SCAN+rVV10 relaxation and vibrations of the free gas, in VASP (2 atoms): 667 s on 16 vCPUs (AMD EPYC).", "single points in r²SCAN+rVV10, then rev-vdW-DF2, then r²SCAN, then PBE0-D3(BJ), in VASP, 16 runs (2 to 126 atoms): 187 to 1,472 s each on 16 vCPUs (AMD EPYC, Intel Xeon).", "r²SCAN+rVV10 relaxation of the film alone, in VASP, 6 runs (124 atoms): 172 to 409 s each on 16 vCPUs (AMD EPYC, Intel Xeon).", "the search for sites and paths with the learned potential PET-MAD-S 1.6, 5 runs (126 atoms): 1,650 to 4,817 s each on 16 vCPUs (AMD EPYC).", "r²SCAN+rVV10 relaxation of the gas at a site, in VASP, 12 runs (126 atoms): 147 to 899 s each on 16 vCPUs (AMD EPYC, Intel Xeon).", "r²SCAN+rVV10 search for the saddle at a top, in VASP, 7 runs (126 atoms): 370 to 1,334 s each on 16 vCPUs (AMD EPYC, Intel Xeon).", "r²SCAN+rVV10 relaxations from both sides of the highest top, in VASP, 4 runs (126 atoms): 1,014 to 2,319 s each on 16 vCPUs (AMD EPYC).", "single points in r²SCAN+rVV10, in VASP, 9 runs (124 atoms): 149 to 325 s each on 16 vCPUs (AMD EPYC, Intel Xeon).", "r²SCAN+rVV10 vibrations of the gas in the held film, in VASP, 9 runs (126 atoms): 459 to 1,017 s each on 16 vCPUs (AMD EPYC, Intel Xeon)."]}